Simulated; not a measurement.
{"formula": "Bi2S3", "space_group": "C2/m", "property": "surface energy and band edges", "of": {"face": "(1 0 0)", "terminations": ["S, with Bi at 0.22 Å and S at 0.56 Å beneath it as cut", "S, with Bi at 0.24 Å, Bi at 0.47 Å, S at 0.69 Å and S at 1.19 Å beneath it as cut"]}, "method": {"name": "r²SCAN+rVV10 on a slab", "program": "dft"}, "notes": ["The slab's two sides differ, so its energy and stress are their means, and any pair of numbers is in the order of the terminations.", "The slab is bare and stoichiometric. A learned potential (PET-OMat) chose its cut and starting positions, from which r²SCAN+rVV10 relaxed it, with its middle held.", "The values leave out spin–orbit coupling.", "The remaining notes are on the crystal's structure and ground state.", "The ground state's two gaps alone don't show whether spin–orbit coupling has inverted the bands.", "Without spin–orbit coupling, the gap in r²SCAN+rVV10 of a compound of Pb, Bi or Po can be far wider than the real one, as it is in PbTe and Bi₂Te₃.", "With spin–orbit coupling a gap in r²SCAN+rVV10 is usually too narrow, unless the bands are inverted, so it needn't be nearer the real one than the gap without."], "caution": "Some of these results are doubtful; see the notes after them.", "values": {"mean_surface_energy_J_per_m2": null, "ionisation_energy_eV": null, "electron_affinity_eV": null}, "structure": {"cell": {"a": 17.387, "b": 4.026, "c": 11.217, "beta": 95.25}, "sites": [["Bi", "4i", 0.1507, 0, 0.467], ["Bi", "4i", 0.1637, 0, 0.0784], ["Bi", "4i", 0.4804, 0, 0.202], ["S", "2a", 0, 0, 0], ["S", "4i", 0.0321, 0, 0.6459], ["S", "4i", 0.2947, 0, 0.3913], ["S", "4i", 0.3234, 0, 0.0865], ["S", "4i", 0.3633, 0, 0.7447]], "relaxed_in": "r²SCAN+rVV10", "starting_structure": "a calculated one from the Alexandria database", "slab": {"atoms": 45, "thickness_A": 26.0, "surface_cell": {"a": 4.03, "b": 11.22, "gamma": 90.0}}}, "ground_state": {"method": "r²SCAN+rVV10", "program": "dft", "energy_above_hull_meV_per_atom": 32, "magnetic_order": "none"}, "notes_on_the_results": {"notes": ["More than 3.5 Å below the face, neighbouring atoms move 0.5 Å against each other as the slab relaxes, so it may no longer be a piece of this crystal. So its figures are unreliable, and none is given as a value.", "The cut breaks 8.9 Bi–S (2.73 to 3.01 Å) bonds per nm², besides 2.2 Bi–S (3.31 Å) contacts, for the two new faces together.", "The remaining notes are on the crystal's structure and ground state.", "The crystal lies 32 meV per atom above another structure of this formula, a measured one (COD 9003474) in space group Pnma."], "on_the_method": {"known_error": "None applies, since it gives no value."}}, "run_times": {"this_property": ["The learned potential PET-OMat, first guess at the structure, which DFT may not use (15 atoms): 9 s on 4 vCPUs (AMD EPYC).", "The learned potential PET-OMat, screening and relaxations of candidate slabs, 3 runs (at most 128 atoms): from 46 s (1 face) to 6.3 min (15 faces) on 16 vCPUs (AMD EPYC), summing to 9.2 min.", "r²SCAN+rVV10 relaxation in a fixed cell, 9 runs (cell with vacuum): from 11 s (15 atoms, 8 k-points, 6 steps) to 49 s (45 atoms, 8 k-points, 7 steps) on 16 vCPUs (AMD EPYC), summing to 4.6 min.", "r²SCAN+rVV10 single point, 16 runs: from 11 s (15 atoms, 28 k-points, cell with vacuum) to 2.2 min (30 atoms, 98 k-points, cell with vacuum) on 16 vCPUs (AMD EPYC), summing to 6.9 min.", "r²SCAN+rVV10 single point, 6 runs: from 15 s (15 atoms, 30 k-points) to 33 s (30 atoms, 6 k-points, cell with vacuum) on 4 vCPUs (AMD EPYC), summing to 2.4 min.", "r²SCAN+rVV10 single point with band energies, 5 runs: from 8 s (15 atoms, 60 k-points, bands at 1 k-point) to 58 s (30 atoms, 28 k-points, bands at 35 k-points, cell with vacuum) on 16 vCPUs (AMD EPYC), summing to 3.4 min.", "r²SCAN+rVV10 single point with band energies (15 atoms, 25 k-points, bands at 1 k-point): 22 s on 4 vCPUs (AMD EPYC).", "HSE06 single point with band energies (15 atoms, 60 k-points, bands at 3 k-points): 34 s on 32 vCPUs (AMD EPYC).", "HSE06 single point, 3 runs (cell with vacuum): from 42 s (15 atoms, 8 k-points) to 57 s (30 atoms, 6 k-points) on 16 vCPUs (AMD EPYC), summing to 2.5 min.", "Together these used 7.6 vCPU-hours.", "These runs were for 6 cuts of its faces together."]}}